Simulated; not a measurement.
{"series": "Capture at the levels of Ge_Si–Se_Si in silicon", "what_changes": "the charge", "about": "These values are gathered from the members' own records, and the series may have further members that aren't given here. A pair of members is compared in the methods that have both. The methods disagree on it if two put it in opposite orders, each by more than any stated margin, and it's otherwise too close to tell if one is within that margin. Signs are counted likewise. A percentage is null where the mean size is within the margin. Agreement between methods doesn't show that they're right.", "quantities": [{"quantity": "the level above the valence band, in eV", "methods_and_checks": ["DFT, in supercells of 120 to 224 sites, with the screened hybrid HSE06, r²SCAN with 1/ε∞ of exact exchange (DD-r²SCAN), the middle-range hybrid HISS and plain r²SCAN. Each has its own band edges and its own curves, along the line between the two charges' minima. A small v is a vacancy. HSE06's levels passed their lab check, missing 55 measured ones, mostly in Si, Ge and GaN, by 0.13 eV on average (10% of the gap), while HISS's and r²SCAN's failed it. HSE06's differences within a host missed by 0.14 eV, nearly their own mean size, its only three in oxides were about 0.4 eV too shallow, and no gate oxide or silicon nitride was checked."], "members": [{"member": "(+2/+1)", "HSE06": 0.56, "DD-r²SCAN": 0.49, "HISS": 0.82, "r²SCAN": 0.24}, {"member": "(+1/0)", "HSE06": 0.92, "DD-r²SCAN": 0.88, "HISS": 1.2, "r²SCAN": 0.59}], "agreement": {"margin": 0.03, "all methods": {"on_each_member's_sign": {"agree": 2, "disagree": 0}, "on_each_pair's_order": {"agree": 1, "disagree": 0}}, "DD-r²SCAN against HSE06": {"on_each_member's_sign": {"agree": 2, "disagree": 0}, "on_each_pair's_order": {"agree": 1, "disagree": 0}, "mean_difference": -0.055, "mean_absolute_difference_as_percent_of_the_mean_size": 7.4, "mean_absolute_difference_in_changes_between_members_as_percent_of_their_mean_size": 8.3}, "HISS against HSE06": {"on_each_member's_sign": {"agree": 2, "disagree": 0}, "on_each_pair's_order": {"agree": 1, "disagree": 0}, "mean_difference": 0.27, "mean_absolute_difference_as_percent_of_the_mean_size": 36.5, "mean_absolute_difference_in_changes_between_members_as_percent_of_their_mean_size": 5.6}, "r²SCAN against HSE06": {"on_each_member's_sign": {"agree": 2, "disagree": 0}, "on_each_pair's_order": {"agree": 1, "disagree": 0}, "mean_difference": -0.325, "mean_absolute_difference_as_percent_of_the_mean_size": 43.9, "mean_absolute_difference_in_changes_between_members_as_percent_of_their_mean_size": 2.8}}}, {"quantity": "the mean of the two charges' relaxation energies, in eV", "methods_and_checks": ["DFT, in supercells of 120 to 224 sites, with the screened hybrid HSE06, r²SCAN with 1/ε∞ of exact exchange (DD-r²SCAN), the middle-range hybrid HISS and plain r²SCAN. Each has its own band edges and its own curves, along the line between the two charges' minima. A small v is a vacancy. These missed their lab check: 20 in HSE06, mostly in GaN, were too large by 0.17 eV on average (53% of their mean), as an offset and not a factor, though changes within a host were good to 28%."], "members": [{"member": "(+2/+1)", "HSE06": 0.03, "DD-r²SCAN": 0.03, "HISS": 0.03, "r²SCAN": 0.03}, {"member": "(+1/0)", "HSE06": 0.02, "DD-r²SCAN": 0.02, "HISS": 0.02, "r²SCAN": 0.02}], "agreement": {"margin": 0.03, "all methods": {"on_each_member's_sign": {"agree": 0, "disagree": 0, "too_close_to_tell": 2}, "on_each_pair's_order": {"agree": 0, "disagree": 0, "too_close_to_tell": 1}}, "DD-r²SCAN against HSE06": {"on_each_member's_sign": {"agree": 0, "disagree": 0, "too_close_to_tell": 2}, "on_each_pair's_order": {"agree": 0, "disagree": 0, "too_close_to_tell": 1}, "mean_difference": 0.0, "mean_absolute_difference_as_percent_of_the_mean_size": null, "mean_absolute_difference_in_changes_between_members_as_percent_of_their_mean_size": null}, "HISS against HSE06": {"on_each_member's_sign": {"agree": 0, "disagree": 0, "too_close_to_tell": 2}, "on_each_pair's_order": {"agree": 0, "disagree": 0, "too_close_to_tell": 1}, "mean_difference": 0.0, "mean_absolute_difference_as_percent_of_the_mean_size": null, "mean_absolute_difference_in_changes_between_members_as_percent_of_their_mean_size": null}, "r²SCAN against HSE06": {"on_each_member's_sign": {"agree": 0, "disagree": 0, "too_close_to_tell": 2}, "on_each_pair's_order": {"agree": 0, "disagree": 0, "too_close_to_tell": 1}, "mean_difference": 0.0, "mean_absolute_difference_as_percent_of_the_mean_size": null, "mean_absolute_difference_in_changes_between_members_as_percent_of_their_mean_size": null}}}]}